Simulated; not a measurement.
{"material": "YAl3", "space_group": "R-3m (166)", "method": "Plane-wave PAW DFT in our DFT code, on a perfect, fully ordered crystal, which may really be disordered, or stable only at another pressure or temperature. The main method, r²SCAN, relaxed it at 0 K within its space group, and searched its primitive cell for a lower electronic or magnetic state. Its Fermi surface is in r²SCAN, PBEsol, LAK (the meta-GGA of Lebeda, Aschebrock and Kümmel), HSE06 and r²SCAN with spin–orbit coupling, all from that structure and any moments, with no further search. Spin–orbit coupling is left out unless it's named. The interpolated bands were cut into sheets at a row of energies, for a thermal mean at 295 K, and Chambers's formula was summed over the electrons' semiclassical orbits on them, without magnetic breakdown. Except in any section on phonons, the scattering isn't calculated. Every state is assumed to have either the same mean free path λ or the same relaxation time, whose size then cancels from the weak-field Hall coefficient. In r²SCAN, PBEsol, LAK, HSE06 and r²SCAN with spin–orbit coupling the sheets are the program's coarser ones, since the run with the usual ones failed. The Hall tensors for assumed scattering in r²SCAN, PBEsol, LAK, HSE06 and r²SCAN with spin–orbit coupling, at 295 K, and any bands' parts of them, come instead from further runs, in which our own code summed the weak-field limit of Chambers's formula over the sheets' triangles, with no orbits. Those sheets were cut at the usual accuracy, though in r²SCAN, PBEsol, LAK, HSE06 and r²SCAN with spin–orbit coupling without the program's optional refinement.", "definitions": "The Hall tensor R is that of E = (R B) × J, and is negative for electrons. Its mean is a third of its trace. The Hall density is 1/|eR|, from that mean, and counts the carriers only for a single round pocket. ρλ is the resistivity times an equal path, and its mean is that of the mean conductivity. The Hall mobility is the size of the mean R over the mean resistivity, so in an anisotropic metal it mixes directions. It's left out where the anisotropy is extreme, or puts it above the mobility for every choice of axes. The ballistic conductance is per area of the named plane. x lies along a, y in the plane of a and b, and z at right angles to both.", "tests": "Our tests, as shares of a Hall tensor's largest component (or of 0.5e-10 m³/C, if that is more), for assumed scattering: in the main method, finer meshes and sheets moved about 4,000 metals' tensors at 0 K by a median 0.3%, about one in 100 by over 10%, and the worst by 56%. Our own sum over the triangles stands in for the orbits where the usual sheets failed, where ρλ differs over tenfold between directions, or where the tensors at 0 and 295 K lie very far apart. In PBEsol, VASP with BoltzTraP2 repeated 131 cells of up to 8 atoms within a median 2.5% for equal paths and 5% for equal times, though a tenth were over about 20% off, and the worst 73%. The finer settings moved the mean transverse magnetoresistance at 100 T nm by a median 0.3% of itself and up to 20%, where it's over 0.001%. HSE06's k-mesh is twice as coarse as the others', and neither it nor the phonons' meshes were tested.", "lab_check": "Our Hall coefficients missed their lab check, which was fixed beforehand for equal paths. In 15 nonmagnetic compounds at room temperature, two of them silicides and none an aluminide, the main method's differed from the measured ones by a median 59%, with one sign wrong, and 5 of 14 elements' signs were wrong too. For equal times the compounds' differed by 57%, with no sign wrong. With the phonons' own scattering they differed by 39%, with no sign wrong, in the 14 that gave a value. Most of the measurements are of films or were read off figures, and three doubtful ones were left out. Other studies of three of our worst misses, which we looked for only afterwards, differ from those used by up to tenfold and lie nearer to ours, so these figures may overstate our errors up to twofold.", "series": ["The Al–Y system: Hall coefficients"], "doubts": ["Some of these results are doubtful; see the notes after them."], "with_the_phonons'_scattering": "Its phonons weren't calculated, so its stability is unchecked too.", "Hall_coefficient_at_295_K_for_assumed_scattering_1e-10_m3_C": {"r²SCAN": {"equal_mean_free_paths": {"field along a": 3.03, "field along c": -5.9, "mean": 0.055}, "equal_relaxation_times": {"field along a": -0.789, "field along c": -7.58, "mean": -3.05}}, "PBEsol": {"equal_mean_free_paths": {"field along a": 3.49, "field along c": -6.11, "mean": 0.293}, "equal_relaxation_times": {"field along a": -0.497, "field along c": -7.83, "mean": -2.94}}, "LAK": {"equal_mean_free_paths": {"field along a": 2.9, "field along c": -5.74, "mean": 0.023}, "equal_relaxation_times": {"field along a": -0.823, "field along c": -7.66, "mean": -3.1}}, "HSE06": {"equal_mean_free_paths": {"field along a": 3.29, "field along c": -5.97, "mean": 0.204}, "equal_relaxation_times": {"field along a": -1.04, "field along c": -8.17, "mean": -3.42}}, "r²SCAN with spin–orbit coupling": {"equal_mean_free_paths": {"field along a": 3.04, "field along c": -5.91, "mean": 0.056}, "equal_relaxation_times": {"field along a": -0.766, "field along c": -7.59, "mean": -3.04}}}, "its_mean_for_equal_paths": {"sign": "It's within 0.05e-10 m³/C of zero in at least one method, so its sign is unsure.", "range_across_methods_1e-10_m3_C": 0.27, "as_percent_of_their_mean_size": 210.0, "equal_times_give_the_opposite_sign_in": ["r²SCAN", "PBEsol", "HSE06", "r²SCAN with spin–orbit coupling"]}, "by_band_in_r²SCAN_for_equal_paths": {"about": "The bands near the Fermi level, upwards in energy, but for those with next to no part. Two that a screw axis sticks together on a face of the zone count as one.", "bands": [{"percent_of_the_conductivity": 0.2, "part_of_the_mean_Hall_coefficient_1e-10_m3_C": 0.147}, {"percent_of_the_conductivity": 59.4, "part_of_the_mean_Hall_coefficient_1e-10_m3_C": 4.46}, {"percent_of_the_conductivity": 40.4, "part_of_the_mean_Hall_coefficient_1e-10_m3_C": -4.55}]}, "magnetoresistance": {"about": "The rise of the resistivity in a field, in % and to no finer than 0.001, for equal paths. It depends only on the field times the path. A mean is over fields and currents along x, y and z. These values have no lab check.", "transverse_mean": {"r²SCAN": {"100 T nm": 2.7, "1000 T nm": 66.0}, "PBEsol": {"100 T nm": 2.7, "1000 T nm": 65.0}, "LAK": {"100 T nm": 2.8, "1000 T nm": 66.0}, "HSE06": {"100 T nm": 2.7, "1000 T nm": 66.0}, "r²SCAN with spin–orbit coupling": {"100 T nm": 2.7, "1000 T nm": 66.0}}, "longitudinal_mean": {"r²SCAN": {"100 T nm": 1.5, "1000 T nm": 35.0}, "PBEsol": {"100 T nm": 1.4, "1000 T nm": 36.0}, "LAK": {"100 T nm": 1.5, "1000 T nm": 34.0}, "HSE06": {"100 T nm": 1.5, "1000 T nm": 36.0}, "r²SCAN with spin–orbit coupling": {"100 T nm": 1.4, "1000 T nm": 35.0}}, "in_r²SCAN_at_100_T_nm": {"field along x": {"current along x": 1.6, "current along y": 2.6, "current along z": 3.7}, "field along y": {"current along x": 2.6, "current along y": 1.5, "current along z": 3.7}, "field along z": {"current along x": 1.9, "current along y": 1.9, "current along z": 1.2}}}, "Fermi_surface": {"r²SCAN": {"rho_lambda_1e-16_ohm_m2": {"along a": 19.8, "along c": 17.9, "mean": 19.1}, "mean_speed_1e5_m_s": 6.77, "ballistic_conductance_1e15_S_m2": {"(0001)": 0.404, "(10-10)": 0.377, "(11-20)": 0.383, "(10-11)": 0.385}}, "PBEsol": {"rho_lambda_1e-16_ohm_m2": {"along a": 19.3, "along c": 18.0, "mean": 18.9}, "mean_speed_1e5_m_s": 6.32, "ballistic_conductance_1e15_S_m2": {"(0001)": 0.404, "(10-10)": 0.386, "(11-20)": 0.391, "(10-11)": 0.392}}, "LAK": {"rho_lambda_1e-16_ohm_m2": {"along a": 20.1, "along c": 17.9, "mean": 19.3}, "mean_speed_1e5_m_s": 6.93, "ballistic_conductance_1e15_S_m2": {"(0001)": 0.402, "(10-10)": 0.372, "(11-20)": 0.378, "(10-11)": 0.38}}, "HSE06": {"rho_lambda_1e-16_ohm_m2": {"along a": 20.2, "along c": 18.0, "mean": 19.4}, "mean_speed_1e5_m_s": 7.28, "ballistic_conductance_1e15_S_m2": {"(0001)": 0.398, "(10-10)": 0.37, "(11-20)": 0.376, "(10-11)": 0.378}}, "r²SCAN with spin–orbit coupling": {"rho_lambda_1e-16_ohm_m2": {"along a": 19.8, "along c": 17.9, "mean": 19.1}, "mean_speed_1e5_m_s": 6.76, "ballistic_conductance_1e15_S_m2": {"(0001)": 0.404, "(10-10)": 0.377, "(11-20)": 0.383, "(10-11)": 0.385}}}, "at_0_K": {"Hall_coefficient_1e-10_m3_C": {"r²SCAN": {"equal_mean_free_paths": {"field along a": 2.92, "field along c": -6.23, "mean": -0.128}, "equal_relaxation_times": {"field along a": -0.734, "field along c": -7.58, "mean": -3.02}}}, "largest_change_of_a_component_with_finer_meshes_and_sheets_in_r²SCAN": {"equal_mean_free_paths": {"1e-10_m3_C": 0.007, "percent_of_the_largest_component": 0.1}, "equal_relaxation_times": {"1e-10_m3_C": 0.007, "percent_of_the_largest_component": 0.1}}}, "copper_calculated_likewise": {"Hall_coefficient_at_295_K_1e-10_m3_C": {"with_the_phonons'_scattering": {"r²SCAN": -0.399, "PBEsol": -0.389, "RPBE": -0.477}, "equal_mean_free_paths": {"r²SCAN": -0.357, "PBEsol": -0.358, "LAK": -0.35, "HSE06": -0.375}, "equal_relaxation_times": {"r²SCAN": -0.452, "PBEsol": -0.453, "LAK": -0.444, "HSE06": -0.472}}, "transverse_magnetoresistance_at_100_T_nm_percent": {"r²SCAN": 0.027, "PBEsol": 0.027, "LAK": 0.027, "HSE06": 0.028}}, "structure_in_r²SCAN": {"conventional_cell": {"lengths_A": [6.1998, 6.1998, 20.9945], "angles_deg": [90.0, 90.0, 120.0]}, "primitive_vectors_A": [[3.0999, 1.7897, 6.9982], [-3.0999, 1.7897, 6.9982], [0.0, -3.5795, 6.9982]], "fractional_sites": [["Y", 0.0, 0.0, 0.0], ["Y", 0.2173, 0.2173, 0.2173], ["Y", 0.7827, 0.7827, 0.7827], ["Al", 0.5, 0.5, 0.0], ["Al", 0.0, 0.5, 0.5], ["Al", 0.5, 0.0, 0.5], ["Al", 0.7014, 0.2668, 0.7014], ["Al", 0.7014, 0.7014, 0.2668], ["Al", 0.2668, 0.7014, 0.7014], ["Al", 0.2986, 0.7332, 0.2986], ["Al", 0.7332, 0.2986, 0.2986], ["Al", 0.2986, 0.2986, 0.7332]]}, "notes_on_the_results": {"doubts": ["In HSE06 the program warned of a possible lower state, with a gap or unpaired spins, though true metals can get that warning too. None was searched for.", "The mean Hall coefficient's sign depends on the scattering: r²SCAN's for equal paths is the opposite of that for equal times, and so may be wrong.", "In r²SCAN its bands' parts of the mean Hall coefficient for equal paths nearly cancel, so unequal scattering could change even its sign."]}, "run_times": ["r²SCAN relaxation of the crystal, with a search for lower electronic states, in our DFT code (12 atoms): 240 s on 32 vCPUs (Intel Xeon).", "r²SCAN Fermi sheets at 295 K, with their orbits in a magnetic field, in our DFT code, in which at least one calculation stopped for want of memory: 73 s on 16 vCPUs (AMD EPYC).", "r²SCAN Fermi sheets at 295 K, with their orbits in a magnetic field, in our DFT code (12 atoms): 55 s on 16 vCPUs (Intel Xeon).", "r²SCAN Fermi sheets at 0 K, with their orbits in a magnetic field, in our DFT code, 2 runs (12 atoms): 30 to 113 s each on 16 vCPUs (Intel Xeon).", "PBEsol Fermi sheets at 295 K, with their orbits in a magnetic field, in our DFT code, in which at least one calculation stopped for want of memory: 137 s on 16 vCPUs (Intel Xeon).", "PBEsol Fermi sheets at 295 K, with their orbits in a magnetic field, in our DFT code (12 atoms): 68 s on 16 vCPUs (Intel Xeon).", "LAK Fermi sheets at 295 K, with their orbits in a magnetic field, in our DFT code, in which at least one calculation stopped for want of memory: 96 s on 16 vCPUs (AMD EPYC).", "LAK Fermi sheets at 295 K, with their orbits in a magnetic field, in our DFT code (12 atoms): 29 s on 16 vCPUs (AMD EPYC).", "HSE06 Fermi sheets at 295 K, with their orbits in a magnetic field, in our DFT code, in which at least one calculation stopped for want of memory: 204 s on 16 vCPUs (Intel Xeon).", "HSE06 Fermi sheets at 295 K, with their orbits in a magnetic field, in our DFT code (12 atoms): 116 s on 16 vCPUs (Intel Xeon).", "r²SCAN with spin–orbit coupling Fermi sheets at 295 K, with their orbits in a magnetic field, in our DFT code, in which at least one calculation stopped for want of memory: 116 s on 16 vCPUs (AMD EPYC).", "r²SCAN with spin–orbit coupling Fermi sheets at 295 K, with their orbits in a magnetic field, in our DFT code (12 atoms): 116 s on 16 vCPUs (Intel Xeon).", "r²SCAN Fermi sheets at 295 K, for the sum over their triangles, in our DFT code (12 atoms): 32 s on 16 vCPUs (AMD EPYC).", "PBEsol Fermi sheets at 295 K, for the sum over their triangles, in our DFT code (12 atoms): 59 s on 16 vCPUs (AMD EPYC).", "LAK Fermi sheets at 295 K, for the sum over their triangles, in our DFT code (12 atoms): 80 s on 16 vCPUs (AMD EPYC).", "HSE06 Fermi sheets at 295 K, for the sum over their triangles, in our DFT code (12 atoms): 161 s on 16 vCPUs (Intel Xeon).", "r²SCAN with spin–orbit coupling Fermi sheets at 295 K, for the sum over their triangles, in our DFT code (12 atoms): 93 s on 16 vCPUs (AMD EPYC)."]}